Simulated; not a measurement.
{"material": "amorphous Al₂O₃ on InGaSb₂", "family": "amorphous insulators on silicon, germanium and other cubic channels", "design": {"channel": "InGaSb2", "host": "Al", "guest": "Al", "share": 0.2, "nitrogen": 0}, "what": "one periodic stack of amorphous Al₂O₃ and InGaSb₂(001), with two interfaces", "formula": "Al80Ga24In24O132Sb40", "method": "A stack is periodic, with two abrupt interfaces on InGaSb₂(001), and has no native oxide, interlayer, hydrogen or fixed charge. Both of the channel's faces end in Ga and In. The insulator has just enough extra anions to take the electrons of the faces' cut bonds. The channel is an unstrained, ordered cell of eight atoms, and not a random alloy. The insulator was melted and quenched between the faces by the learned potential PET-MAD, with every mass set to 25 u, under restraints that keep the channel whole, its back bonds free of anions, the anions apart and the film unpolarised. Then r²SCAN relaxed it for up to about eight steps at one k-point, with the channel's inner planes held, and lined up the two sides by the potentials at their atoms. The insulator's edges are medians over 6 cells of the glass alone, which PET-MAD quenched and r²SCAN relaxed. They are from PBE0 with 1/ε∞ of exact exchange, in one snapshot of PET-MAD's zero-point and 300 K vibrations. The channel's edges are HSE06's at r²SCAN's lattice, with the valence edge raised as spin–orbit coupling raises r²SCAN's. The code is our DFT code, but for the channel's lattice and spin–orbit shift and the glass's ε∞, which are VASP's.", "check_against_measurements": {"summary": "This method failed its check, against internal photoemission from one group on 12 channels and photoemission from seven groups on silicon. Between channels, a change in the insulator's conduction edge over the channel's valence edge was 0.68 eV off (root mean square), where 0.5 was allowed and predicting no change gives 0.70. A change of insulator was 0.69 eV off for electrons, against 0.64, and 0.87 for holes, against 0.92. Without silica, both were about twice as far off as predicting no change. Against internal photoemission, the conduction edges of insulators other than silica lay 0.5 eV too low on silicon, on average, and 0.5 eV too high on germanium. Barriers for holes were 0.7 eV too high on average, and Al₂O₃'s and HfO₂'s on silicon 0.9 to 2.3 eV too high. Nine of the alloy channels weren't compared, SiGe among them. The channel's gap, which the barrier for electrons subtracts, is unchecked, as are the density, the permittivity and the bonds.", "properties": {}}, "caveats": ["The potential feels no long-range field, and it sets where the ions near the interface end up, and so the interface's dipole. Melting eight pairs again in r²SCAN moved their mean barriers by up to 0.7 eV, and the standard errors leave that out.", "A stack has a gap if r²SCAN gives it over 0.3 eV at its one k-point. The others are averaged in, and the mean is unsound if they are the majority.", "By our own rule, a cell is partly crystallised if its cations' strongest Bragg peak is over half a perfect crystal's. Glassy ones have 0.15 to 0.4 of it, and some lie between.", "The hybrid's gaps of these glasses can miss those of real films by about 2 eV either way. Silica's is 9.9 eV against a measured 8.9 (Afanas'ev and Stesmans, 2000)."], "caution": "Some of these results are doubtful; see the notes after them.", "this_stack": {"electron_barrier_ev": 3.569, "hole_barrier_ev": 3.561, "r2scan_gap_at_one_k_point_ev": 0.064}, "mean_of_all_stacks": {"electron_barrier_ev": 3.011, "hole_barrier_ev": 4.119, "percent_with_a_gap": 90.0}, "partly_crystallised": false, "strongest_bragg_peak_of_the_cations": 0.142, "mean_atom_of_the_channel_faces": {"bonds_to_insulator_anions": 2.062, "bonds_to_insulator_cations": 0.312, "bonds_along_the_face": 0.125, "share_with_under_four_bonds": 0.0}, "largest_force_left_ev_angstrom": 0.072, "quench_ps": 13.8, "structure_from_learned_potential": {"lattice_angstrom": [[12.697, 0.0, 0.0], [0.0, 12.697, 0.0], [0.0, 0.0, 33.045]], "sites_fractional": [["Ga", 0.0316, 0.0136, 0.4742], ["In", 0.2977, 0.2491, 0.4927], ["Ga", 0.038, 0.4953, 0.4797], ["In", 0.236, 0.7241, 0.4799], ["Ga", 0.5088, 0.0195, 0.4807], ["In", 0.7866, 0.2872, 0.4829], ["Ga", 0.5356, 0.5742, 0.484], ["In", 0.7542, 0.7373, 0.4665], ["Sb", 0.145, 0.3604, 0.4361], ["Sb", 0.3931, 0.1333, 0.4312], ["Sb", 0.121, 0.8657, 0.4291], ["Sb", 0.3952, 0.6393, 0.43], ["Sb", 0.616, 0.3889, 0.441], ["Sb", 0.8905, 0.1335, 0.4356], ["Sb", 0.6207, 0.8866, 0.4324], ["Sb", 0.9054, 0.6136, 0.4298], ["Ga", 0.0066, 0.2531, 0.3861], ["In", 0.2519, 0.0013, 0.3849], ["Ga", 0.0005, 0.7505, 0.3821], ["In", 0.2562, 0.5022, 0.3857], ["Ga", 0.5119, 0.2637, 0.3858], ["In", 0.7581, 0.0102, 0.3854], ["Ga", 0.5078, 0.7621, 0.3827], ["In", 0.7504, 0.4973, 0.3863], ["Sb", 0.1164, 0.125, 0.3362], ["Sb", 0.3836, 0.375, 0.3362], ["Sb", 0.1164, 0.625, 0.3362], ["Sb", 0.3836, 0.875, 0.3362], ["Sb", 0.6164, 0.125, 0.3362], ["Sb", 0.8836, 0.375, 0.3362], ["Sb", 0.6164, 0.625, 0.3362], ["Sb", 0.8836, 0.875, 0.3362], ["Ga", 0.0, 0.0, 0.2882], ["In", 0.25, 0.25, 0.2882], ["Ga", 0.0, 0.5, 0.2882], ["In", 0.25, 0.75, 0.2882], ["Ga", 0.5, 0.0, 0.2882], ["In", 0.75, 0.25, 0.2882], ["Ga", 0.5, 0.5, 0.2882], ["In", 0.75, 0.75, 0.2882], ["Sb", 0.1164, 0.375, 0.2402], ["Sb", 0.3836, 0.125, 0.2402], ["Sb", 0.1164, 0.875, 0.2402], ["Sb", 0.3836, 0.625, 0.2402], ["Sb", 0.6164, 0.375, 0.2402], ["Sb", 0.8836, 0.125, 0.2402], ["Sb", 0.6164, 0.875, 0.2402], ["Sb", 0.8836, 0.625, 0.2402], ["Ga", 0.0, 0.25, 0.1921], ["In", 0.25, 0.0, 0.1921], ["Ga", 0.0, 0.75, 0.1921], ["In", 0.25, 0.5, 0.1921], ["Ga", 0.5, 0.25, 0.1921], ["In", 0.75, 0.0, 0.1921], ["Ga", 0.5, 0.75, 0.1921], ["In", 0.75, 0.5, 0.1921], ["Sb", 0.1164, 0.125, 0.1441], ["Sb", 0.3836, 0.375, 0.1441], ["Sb", 0.1164, 0.625, 0.1441], ["Sb", 0.3836, 0.875, 0.1441], ["Sb", 0.6164, 0.125, 0.1441], ["Sb", 0.8836, 0.375, 0.1441], ["Sb", 0.6164, 0.625, 0.1441], ["Sb", 0.8836, 0.875, 0.1441], ["Ga", 0.0025, 0.9985, 0.0934], ["In", 0.2494, 0.248, 0.0925], ["Ga", 0.9976, 0.5023, 0.0961], ["In", 0.2426, 0.7571, 0.0941], ["Ga", 0.5016, 0.0011, 0.0985], ["In", 0.7474, 0.2522, 0.0963], ["Ga", 0.4906, 0.5101, 0.0969], ["In", 0.7588, 0.7412, 0.0954], ["Sb", 0.1102, 0.3815, 0.0473], ["Sb", 0.3903, 0.1163, 0.0489], ["Sb", 0.1382, 0.898, 0.0428], ["Sb", 0.3656, 0.6214, 0.0457], ["Sb", 0.6178, 0.3931, 0.0536], ["Sb", 0.8732, 0.1215, 0.0488], ["Sb", 0.616, 0.8708, 0.0544], ["Sb", 0.8924, 0.6245, 0.0443], ["Ga", 0.967, 0.2732, 0.0049], ["In", 0.3681, 0.9483, 0.9923], ["Ga", 0.036, 0.7486, 0.0031], ["In", 0.2098, 0.5246, 0.9923], ["Ga", 0.4812, 0.2784, 0.013], ["In", 0.7272, 0.9974, 0.0008], ["Ga", 0.4773, 0.7678, 0.0072], ["In", 0.7634, 0.4812, 0.9981], ["O", 0.0331, 0.4777, 0.7886], ["Al", 0.5306, 0.5337, 0.786], ["Al", 0.1004, 0.1417, 0.9337], ["O", 0.8346, 0.44, 0.7645], ["O", 0.4317, 0.5704, 0.8216], ["O", 0.7986, 0.4046, 0.907], ["Al", 0.7211, 0.3757, 0.7829], ["O", 0.2262, 0.1918, 0.6246], ["O", 0.5114, 0.4531, 0.669], ["O", 0.6009, 0.0541, 0.9661], ["Al", 0.5961, 0.6921, 0.6226], ["Al", 0.7952, 0.775, 0.7942], ["O", 0.5709, 0.1048, 0.5246], ["O", 0.3632, 0.7228, 0.5299], ["O", 0.1138, 0.9015, 0.7674], ["Al", 0.8594, 0.2862, 0.9284], ["Al", 0.5476, 0.485, 0.5704], ["Al", 0.1425, 0.7234, 0.6118], ["O", 0.8786, 0.7878, 0.6922], ["O", 0.6541, 0.6439, 0.5046], ["Al", 0.3998, 0.9972, 0.6823], ["Al", 0.0015, 0.2937, 0.6806], ["Al", 0.9821, 0.8653, 0.6425], ["Al", 0.1663, 0.3121, 0.6328], ["O", 0.5056, 0.834, 0.7609], ["Al", 0.4521, 0.0012, 0.5692], ["Al", 0.1973, 0.4836, 0.8901], ["O", 0.5128, 0.0704, 0.6641], ["O", 0.5484, 0.6556, 0.8853], ["O", 0.8377, 0.5988, 0.5584], ["O", 0.9893, 0.8012, 0.9528], ["Al", 0.0466, 0.2734, 0.8659], ["O", 0.8867, 0.975, 0.6395], ["O", 0.6319, 0.5886, 0.587], ["O", 0.5752, 0.2851, 0.9676], ["O", 0.0298, 0.3012, 0.6245], ["O", 0.2003, 0.8541, 0.5262], ["Al", 0.7005, 0.4123, 0.8627], ["O", 0.9699, 0.047, 0.7447], ["Al", 0.8916, 0.4758, 0.5422], ["O", 0.3559, 0.8989, 0.5874], ["O", 0.2714, 0.8101, 0.7255], ["O", 0.2667, 0.3825, 0.61], ["Al", 0.1246, 0.5782, 0.5522], ["O", 0.3457, 0.5253, 0.8874], ["O", 0.8625, 0.3795, 0.5809], ["O", 0.4935, 0.9029, 0.8741], ["O", 0.5227, 0.5046, 0.9523], ["Al", 0.856, 0.2166, 0.834], ["Al", 0.631, 0.1772, 0.9419], ["Al", 0.6273, 0.898, 0.8542], ["O", 0.5597, 0.196, 0.82], ["Al", 0.6519, 0.6565, 0.8466], ["O", 0.6107, 0.6496, 0.7962], ["Al", 0.3874, 0.4163, 0.6383], ["O", 0.6071, 0.1951, 0.5967], ["Al", 0.101, 0.9186, 0.5545], ["Al", 0.3737, 0.813, 0.6296], ["O", 0.0055, 0.2318, 0.9534], ["O", 0.8598, 0.6562, 0.7996], ["O", 0.4227, 0.9518, 0.5191], ["O", 0.4115, 0.9905, 0.7342], ["O", 0.3747, 0.1062, 0.5863], ["O", 0.1796, 0.32, 0.7599], ["Al", 0.7114, 0.0742, 0.5376], ["O", 0.901, 0.8684, 0.8054], ["O", 0.9698, 0.2776, 0.7354], ["O", 0.2264, 0.429, 0.9421], ["Al", 0.2154, 0.4162, 0.719], ["O", 0.8932, 0.385, 0.675], ["Al", 0.5486, 0.239, 0.5485], ["Al", 0.79, 0.0402, 0.9018], ["O", 0.1435, 0.6018, 0.5003], ["Al", 0.6777, 0.1113, 0.8079], ["Al", 0.8151, 0.5448, 0.9095], ["O", 0.4252, 0.9944, 0.809], ["O", 0.6136, 0.3654, 0.5572], ["O", 0.4542, 0.7092, 0.6095], ["Al", 0.1576, 0.0568, 0.8433], ["O", 0.6707, 0.9625, 0.8984], ["O", 0.8351, 0.987, 0.9557], ["Al", 0.363, 0.8937, 0.8461], ["Al", 0.8418, 0.9204, 0.5271], ["Al", 0.3826, 0.6219, 0.5699], ["Al", 0.8892, 0.1598, 0.74], ["O", 0.6989, 0.9052, 0.659], ["O", 0.2984, 0.8409, 0.8007], ["Al", 0.3714, 0.1208, 0.8131], ["O", 0.1051, 0.3831, 0.8827], ["O", 0.4696, 0.5439, 0.5316], ["Al", 0.492, 0.2484, 0.8689], ["Al", 0.4118, 0.6399, 0.8692], ["O", 0.4307, 0.505, 0.6001], ["O", 0.2351, 0.6259, 0.5815], ["O", 0.5566, 0.73, 0.9658], ["O", 0.3304, 0.4387, 0.6898], ["O", 0.7057, 0.4682, 0.7049], ["O", 0.0784, 0.923, 0.6801], ["Al", 0.1644, 0.8059, 0.6893], ["O", 0.4178, 0.2761, 0.5412], ["O", 0.1482, 0.6169, 0.8934], ["O", 0.6045, 0.2539, 0.6794], ["O", 0.7301, 0.5553, 0.8665], ["Al", 0.367, 0.8694, 0.7556], ["O", 0.1313, 0.3553, 0.6832], ["Al", 0.3017, 0.3101, 0.9474], ["O", 0.8842, 0.7933, 0.6104], ["O", 0.2272, 0.475, 0.8314], ["Al", 0.3341, 0.8534, 0.538], ["O", 0.1607, 0.6797, 0.8076], ["O", 0.6131, 0.0829, 0.7515], ["O", 0.2205, 0.2414, 0.5472], ["O", 0.7897, 0.1461, 0.7008], ["O", 0.2476, 0.7683, 0.6454], ["Al", 0.04, 0.684, 0.9211], ["Al", 0.9397, 0.2565, 0.5886], ["O", 0.41, 0.313, 0.9145], ["Al", 0.6328, 0.3925, 0.6726], ["Al", 0.9985, 0.9528, 0.7812], ["O", 0.5535, 0.1434, 0.9001], ["O", 0.7719, 0.0102, 0.4965], ["Al", 0.7758, 0.8852, 0.6112], ["O", 0.323, 0.7519, 0.8687], ["O", 0.8734, 0.5699, 0.6377], ["Al", 0.9791, 0.6948, 0.7014], ["O", 0.6375, 0.7086, 0.6744], ["Al", 0.5874, 0.6182, 0.9388], ["O", 0.3546, 0.3263, 0.996], ["O", 0.3764, 0.1594, 0.864], ["Al", 0.9748, 0.8835, 0.8534], ["Al", 0.1614, 0.5427, 0.7928], ["O", 0.1808, 0.1203, 0.7209], ["Al", 0.3621, 0.4577, 0.8392], ["O", 0.8695, 0.4244, 0.4949], ["Al", 0.2547, 0.0609, 0.612], ["O", 0.1076, 0.6472, 0.9724], ["O", 0.8312, 0.2002, 0.6162], ["O", 0.084, 0.8517, 0.5997], ["Al", 0.9099, 0.6592, 0.6002], ["O", 0.4628, 0.8772, 0.663], ["Al", 0.5731, 0.95, 0.6439], ["Al", 0.7169, 0.6808, 0.5527], ["O", 0.8556, 0.3483, 0.9805], ["Al", 0.5214, 0.3822, 0.932], ["O", 0.0314, 0.4779, 0.5389], ["O", 0.7239, 0.5815, 0.9487], ["O", 0.2627, 0.9876, 0.8701], ["O", 0.5669, 0.9695, 0.5929], ["Al", 0.0428, 0.3365, 0.7755], ["O", 0.4023, 0.0158, 0.9353], ["O", 0.2419, 0.1771, 0.9389], ["O", 0.7733, 0.329, 0.8297], ["O", 0.9935, 0.1923, 0.5495], ["Al", 0.9162, 0.5508, 0.7769], ["O", 0.0668, 0.0157, 0.947], ["O", 0.5931, 0.3518, 0.8876], ["Al", 0.8372, 0.4413, 0.6302], ["Al", 0.3275, 0.2517, 0.5861], ["Al", 0.7202, 0.2842, 0.5889], ["O", 0.9975, 0.2578, 0.8154], ["O", 0.6858, 0.774, 0.5938], ["O", 0.6348, 0.9748, 0.8106], ["O", 0.9014, 0.9451, 0.8905], ["O", 0.7067, 0.7859, 0.8402], ["Al", 0.179, 0.7828, 0.7687], ["O", 0.9251, 0.579, 0.7231], ["O", 0.714, 0.7824, 0.7469], ["Al", 0.1834, 0.7181, 0.8588], ["Al", 0.6607, 0.184, 0.7208], ["Al", 0.1193, 0.1481, 0.5418], ["O", 0.4325, 0.3431, 0.8316], ["Al", 0.5282, 0.1951, 0.6404], ["O", 0.0928, 0.7277, 0.7292], ["Al", 0.4472, 0.4915, 0.7136], ["Al", 0.0743, 0.0494, 0.7044], ["O", 0.2852, 0.9944, 0.6559], ["O", 0.042, 0.6497, 0.5844], ["O", 0.7972, 0.789, 0.5247], ["Al", 0.5822, 0.7198, 0.7494], ["O", 0.8065, 0.1665, 0.7832], ["O", 0.7461, 0.2124, 0.5405], ["O", 0.2142, 0.5307, 0.7458], ["O", 0.383, 0.2086, 0.7701], ["Al", 0.7398, 0.7925, 0.6921], ["O", 0.054, 0.7291, 0.6568], ["O", 0.776, 0.9784, 0.5707], ["O", 0.7093, 0.3852, 0.6282], ["O", 0.2289, 0.1199, 0.8048], ["O", 0.638, 0.2897, 0.756], ["O", 0.9301, 0.6087, 0.9139], ["O", 0.7727, 0.1083, 0.8523], ["Al", 0.8386, 0.4727, 0.7112], ["Al", 0.5312, 0.9792, 0.7708], ["Al", 0.9585, 0.9348, 0.9406], ["O", 0.4684, 0.421, 0.759], ["O", 0.7666, 0.1754, 0.9315], ["O", 0.1366, 0.0964, 0.4934], ["O", 0.4288, 0.2827, 0.6272], ["Al", 0.864, 0.1059, 0.6544], ["Al", 0.5375, 0.0066, 0.9147], ["O", 0.1149, 0.1534, 0.8791], ["O", 0.9874, 0.1465, 0.6769], ["O", 0.0658, 0.7907, 0.8745], ["O", 0.0403, 0.9935, 0.8311], ["O", 0.155, 0.038, 0.5741], ["Al", 0.4981, 0.2961, 0.7845], ["O", 0.5005, 0.6069, 0.7371], ["Al", 0.3177, 0.0909, 0.9041], ["O", 0.6262, 0.4477, 0.8105], ["O", 0.9834, 0.9399, 0.5241], ["O", 0.9185, 0.2413, 0.8827], ["Al", 0.2398, 0.1915, 0.7583]]}, "structure_after_r2scan": {"lattice_angstrom": [[12.697, 0.0, 0.0], [0.0, 12.697, 0.0], [0.0, 0.0, 33.045]], "sites_fractional": [["Ga", 0.0267, 0.0088, 0.4746], ["In", 0.2787, 0.2313, 0.4923], ["Ga", 0.0234, 0.4868, 0.48], ["In", 0.2264, 0.7139, 0.4799], ["Ga", 0.5014, 0.0115, 0.4825], ["In", 0.7834, 0.2795, 0.4842], ["Ga", 0.5285, 0.5665, 0.4834], ["In", 0.7471, 0.7331, 0.4658], ["Sb", 0.1374, 0.3562, 0.4368], ["Sb", 0.3903, 0.1279, 0.4316], ["Sb", 0.1186, 0.8625, 0.4289], ["Sb", 0.3904, 0.6355, 0.4292], ["Sb", 0.6146, 0.3838, 0.4406], ["Sb", 0.8879, 0.1297, 0.4353], ["Sb", 0.6152, 0.8833, 0.4329], ["Sb", 0.9012, 0.6134, 0.4298], ["Ga", 0.0035, 0.2502, 0.3864], ["In", 0.2504, 0.9989, 0.3855], ["Ga", 0.9984, 0.7484, 0.382], ["In", 0.2511, 0.4969, 0.3867], ["Ga", 0.5088, 0.2603, 0.3864], ["In", 0.7544, 0.0067, 0.3863], ["Ga", 0.5045, 0.7597, 0.3831], ["In", 0.7481, 0.4949, 0.3868], ["Sb", 0.1164, 0.125, 0.3362], ["Sb", 0.3836, 0.375, 0.3362], ["Sb", 0.1164, 0.625, 0.3362], ["Sb", 0.3836, 0.875, 0.3362], ["Sb", 0.6164, 0.125, 0.3362], ["Sb", 0.8836, 0.375, 0.3362], ["Sb", 0.6164, 0.625, 0.3362], ["Sb", 0.8836, 0.875, 0.3362], ["Ga", 0.0, 0.0, 0.2882], ["In", 0.25, 0.25, 0.2882], ["Ga", 0.0, 0.5, 0.2882], ["In", 0.25, 0.75, 0.2882], ["Ga", 0.5, 0.0, 0.2882], ["In", 0.75, 0.25, 0.2882], ["Ga", 0.5, 0.5, 0.2882], ["In", 0.75, 0.75, 0.2882], ["Sb", 0.1164, 0.375, 0.2402], ["Sb", 0.3836, 0.125, 0.2402], ["Sb", 0.1164, 0.875, 0.2402], ["Sb", 0.3836, 0.625, 0.2402], ["Sb", 0.6164, 0.375, 0.2402], ["Sb", 0.8836, 0.125, 0.2402], ["Sb", 0.6164, 0.875, 0.2402], ["Sb", 0.8836, 0.625, 0.2402], ["Ga", 0.0, 0.25, 0.1921], ["In", 0.25, 0.0, 0.1921], ["Ga", 0.0, 0.75, 0.1921], ["In", 0.25, 0.5, 0.1921], ["Ga", 0.5, 0.25, 0.1921], ["In", 0.75, 0.0, 0.1921], ["Ga", 0.5, 0.75, 0.1921], ["In", 0.75, 0.5, 0.1921], ["Sb", 0.1164, 0.125, 0.1441], ["Sb", 0.3836, 0.375, 0.1441], ["Sb", 0.1164, 0.625, 0.1441], ["Sb", 0.3836, 0.875, 0.1441], ["Sb", 0.6164, 0.125, 0.1441], ["Sb", 0.8836, 0.375, 0.1441], ["Sb", 0.6164, 0.625, 0.1441], ["Sb", 0.8836, 0.875, 0.1441], ["Ga", 0.0015, 0.9989, 0.0933], ["In", 0.2484, 0.2478, 0.0924], ["Ga", 0.9975, 0.5016, 0.0961], ["In", 0.244, 0.7545, 0.0936], ["Ga", 0.5028, 0.9981, 0.0987], ["In", 0.747, 0.252, 0.0965], ["Ga", 0.4894, 0.5103, 0.0967], ["In", 0.7581, 0.741, 0.0954], ["Sb", 0.1046, 0.3759, 0.0466], ["Sb", 0.3863, 0.1104, 0.0491], ["Sb", 0.1334, 0.8916, 0.0409], ["Sb", 0.361, 0.6142, 0.044], ["Sb", 0.6115, 0.3881, 0.0531], ["Sb", 0.8683, 0.1171, 0.0481], ["Sb", 0.6104, 0.8641, 0.0532], ["Sb", 0.8873, 0.6191, 0.0439], ["Ga", 0.96, 0.2676, 0.004], ["In", 0.3481, 0.9386, 0.994], ["Ga", 0.0294, 0.739, 0.0017], ["In", 0.2026, 0.5147, 0.9906], ["Ga", 0.4723, 0.2735, 0.013], ["In", 0.7202, 0.9947, 0.0008], ["Ga", 0.47, 0.7627, 0.0063], ["In", 0.7571, 0.4747, 0.9982], ["O", 0.0209, 0.464, 0.7877], ["Al", 0.5169, 0.5204, 0.7867], ["Al", 0.0893, 0.131, 0.9336], ["O", 0.82, 0.4286, 0.7644], ["O", 0.4169, 0.5568, 0.8219], ["O", 0.7865, 0.3936, 0.9066], ["Al", 0.7078, 0.3625, 0.7836], ["O", 0.2141, 0.1838, 0.6246], ["O", 0.4995, 0.4404, 0.6688], ["O", 0.5909, 0.0452, 0.9662], ["Al", 0.5881, 0.6792, 0.6201], ["Al", 0.7807, 0.7634, 0.7943], ["O", 0.5699, 0.1007, 0.5213], ["O", 0.3535, 0.7103, 0.528], ["O", 0.0946, 0.884, 0.7653], ["Al", 0.847, 0.276, 0.9286], ["Al", 0.5386, 0.4726, 0.5691], ["Al", 0.1308, 0.712, 0.6128], ["O", 0.8655, 0.7739, 0.6923], ["O", 0.6471, 0.638, 0.5025], ["Al", 0.3868, 0.984, 0.6823], ["Al", 0.99, 0.2813, 0.6805], ["Al", 0.9704, 0.8533, 0.6426], ["Al", 0.1549, 0.3046, 0.6329], ["O", 0.4893, 0.8236, 0.7628], ["Al", 0.4357, 0.9854, 0.5721], ["Al", 0.1813, 0.4701, 0.8896], ["O", 0.4989, 0.0579, 0.6627], ["O", 0.5348, 0.6433, 0.8853], ["O", 0.8311, 0.5916, 0.5569], ["O", 0.9793, 0.7905, 0.9519], ["Al", 0.0311, 0.2612, 0.866], ["O", 0.8749, 0.9635, 0.6392], ["O", 0.6235, 0.5773, 0.5839], ["O", 0.5632, 0.2768, 0.967], ["O", 0.0193, 0.2901, 0.6238], ["O", 0.1925, 0.8474, 0.5248], ["Al", 0.688, 0.4011, 0.8631], ["O", 0.957, 0.0361, 0.7446], ["Al", 0.8845, 0.467, 0.5434], ["O", 0.3449, 0.8806, 0.5876], ["O", 0.2607, 0.8048, 0.7269], ["O", 0.2564, 0.3726, 0.6095], ["Al", 0.116, 0.5684, 0.5521], ["O", 0.3308, 0.5123, 0.8876], ["O", 0.8517, 0.3697, 0.5809], ["O", 0.4786, 0.8922, 0.874], ["O", 0.5074, 0.4952, 0.951], ["Al", 0.8415, 0.2038, 0.8347], ["Al", 0.6185, 0.1683, 0.9419], ["Al", 0.6125, 0.8865, 0.8549], ["O", 0.5463, 0.1829, 0.8195], ["Al", 0.6385, 0.6454, 0.8477], ["O", 0.5948, 0.6373, 0.7978], ["Al", 0.3773, 0.4043, 0.6379], ["O", 0.5955, 0.183, 0.5953], ["Al", 0.0935, 0.9078, 0.5548], ["Al", 0.3629, 0.796, 0.6303], ["O", 0.9961, 0.2224, 0.9527], ["O", 0.8466, 0.6453, 0.7985], ["O", 0.4152, 0.9423, 0.5202], ["O", 0.4019, 0.9808, 0.7336], ["O", 0.3584, 0.0925, 0.5859], ["O", 0.166, 0.3057, 0.7596], ["Al", 0.7073, 0.0671, 0.5367], ["O", 0.8855, 0.8579, 0.8053], ["O", 0.9569, 0.2653, 0.7351], ["O", 0.2115, 0.415, 0.941], ["Al", 0.2048, 0.4027, 0.7193], ["O", 0.8821, 0.3727, 0.6745], ["Al", 0.5344, 0.2271, 0.548], ["Al", 0.7775, 0.0284, 0.9022], ["O", 0.1314, 0.594, 0.4997], ["Al", 0.6645, 0.0988, 0.8084], ["Al", 0.8024, 0.5337, 0.9093], ["O", 0.4065, 0.9779, 0.8072], ["O", 0.6016, 0.3522, 0.5549], ["O", 0.4446, 0.6954, 0.6083], ["Al", 0.145, 0.0445, 0.8442], ["O", 0.6575, 0.9506, 0.8987], ["O", 0.8243, 0.9772, 0.9549], ["Al", 0.3473, 0.8792, 0.8482], ["Al", 0.8363, 0.9122, 0.5272], ["Al", 0.3735, 0.6093, 0.5693], ["Al", 0.8759, 0.1488, 0.7412], ["O", 0.6868, 0.8922, 0.6586], ["O", 0.2775, 0.8296, 0.8028], ["Al", 0.358, 0.107, 0.813], ["O", 0.0856, 0.3737, 0.8815], ["O", 0.461, 0.5328, 0.53], ["Al", 0.479, 0.236, 0.8691], ["Al", 0.3983, 0.6259, 0.8699], ["O", 0.4219, 0.4907, 0.5986], ["O", 0.227, 0.616, 0.5805], ["O", 0.5448, 0.723, 0.9639], ["O", 0.3189, 0.4255, 0.6892], ["O", 0.698, 0.4579, 0.7015], ["O", 0.0662, 0.9116, 0.6796], ["Al", 0.1546, 0.7968, 0.6905], ["O", 0.4033, 0.2593, 0.5398], ["O", 0.134, 0.6038, 0.8922], ["O", 0.595, 0.2406, 0.6785], ["O", 0.7178, 0.544, 0.8662], ["Al", 0.3509, 0.8677, 0.7596], ["O", 0.1188, 0.3452, 0.6831], ["Al", 0.2899, 0.2987, 0.9471], ["O", 0.8736, 0.7835, 0.6092], ["O", 0.214, 0.4586, 0.8314], ["Al", 0.3261, 0.8409, 0.5376], ["O", 0.1478, 0.6644, 0.807], ["O", 0.6026, 0.0699, 0.751], ["O", 0.2065, 0.2345, 0.5476], ["O", 0.7793, 0.1344, 0.701], ["O", 0.2362, 0.7539, 0.6465], ["Al", 0.0283, 0.6725, 0.9206], ["Al", 0.9274, 0.2459, 0.5887], ["O", 0.3972, 0.3008, 0.9136], ["Al", 0.6211, 0.38, 0.6721], ["Al", 0.9842, 0.9407, 0.7812], ["O", 0.5412, 0.1322, 0.9002], ["O", 0.7704, 0.0034, 0.4958], ["Al", 0.7648, 0.8748, 0.6111], ["O", 0.3098, 0.738, 0.8692], ["O", 0.8617, 0.5577, 0.636], ["Al", 0.968, 0.6827, 0.7017], ["O", 0.6313, 0.6935, 0.6702], ["Al", 0.5746, 0.6078, 0.939], ["O", 0.3458, 0.3196, 0.9948], ["O", 0.3646, 0.1448, 0.8637], ["Al", 0.9618, 0.8709, 0.8532], ["Al", 0.15, 0.5277, 0.7929], ["O", 0.1691, 0.1064, 0.7209], ["Al", 0.3486, 0.444, 0.84], ["O", 0.8654, 0.4192, 0.4946], ["Al", 0.2397, 0.0529, 0.6132], ["O", 0.1001, 0.6381, 0.9707], ["O", 0.8197, 0.1885, 0.6162], ["O", 0.0744, 0.8397, 0.5992], ["Al", 0.9008, 0.6494, 0.6005], ["O", 0.4504, 0.8646, 0.6626], ["Al", 0.5612, 0.9371, 0.644], ["Al", 0.7097, 0.6713, 0.5514], ["O", 0.8479, 0.3411, 0.9797], ["Al", 0.5076, 0.3719, 0.9316], ["O", 0.0241, 0.4673, 0.5388], ["O", 0.7109, 0.5703, 0.9483], ["O", 0.2493, 0.9756, 0.8712], ["O", 0.5547, 0.9584, 0.593], ["Al", 0.0299, 0.323, 0.7757], ["O", 0.3908, 0.0039, 0.9361], ["O", 0.2307, 0.1657, 0.9386], ["O", 0.76, 0.3168, 0.8301], ["O", 0.98, 0.1838, 0.5484], ["Al", 0.9037, 0.5383, 0.7771], ["O", 0.0561, 0.004, 0.9456], ["O", 0.5798, 0.3403, 0.8872], ["Al", 0.8222, 0.4301, 0.6307], ["Al", 0.3151, 0.2409, 0.586], ["Al", 0.709, 0.2716, 0.5884], ["O", 0.9829, 0.244, 0.8152], ["O", 0.6751, 0.7645, 0.5912], ["O", 0.6195, 0.9636, 0.8112], ["O", 0.889, 0.9337, 0.8899], ["O", 0.6925, 0.7748, 0.8401], ["Al", 0.1664, 0.7692, 0.769], ["O", 0.9154, 0.5654, 0.723], ["O", 0.6971, 0.7685, 0.7468], ["Al", 0.1702, 0.7053, 0.8581], ["Al", 0.6497, 0.1722, 0.721], ["Al", 0.1065, 0.1403, 0.5432], ["O", 0.4195, 0.3302, 0.8315], ["Al", 0.5177, 0.1826, 0.6399], ["O", 0.0858, 0.7115, 0.7277], ["Al", 0.435, 0.4794, 0.7138], ["Al", 0.0612, 0.0372, 0.7046], ["O", 0.2727, 0.9825, 0.6555], ["O", 0.0331, 0.6379, 0.5845], ["O", 0.7916, 0.7813, 0.5232], ["Al", 0.5647, 0.7093, 0.753], ["O", 0.792, 0.1553, 0.7835], ["O", 0.7446, 0.204, 0.5404], ["O", 0.2058, 0.5162, 0.7463], ["O", 0.3694, 0.1952, 0.7701], ["Al", 0.7265, 0.7766, 0.6921], ["O", 0.0385, 0.7185, 0.656], ["O", 0.7662, 0.9681, 0.5699], ["O", 0.6949, 0.3727, 0.6267], ["O", 0.2155, 0.1051, 0.8049], ["O", 0.6254, 0.2788, 0.7552], ["O", 0.9173, 0.5983, 0.9133], ["O", 0.7592, 0.0952, 0.8525], ["Al", 0.8285, 0.4597, 0.7115], ["Al", 0.5195, 0.968, 0.7707], ["Al", 0.9469, 0.9237, 0.9399], ["O", 0.4563, 0.4079, 0.7587], ["O", 0.7539, 0.1654, 0.9316], ["O", 0.1305, 0.0947, 0.4936], ["O", 0.4187, 0.2704, 0.6258], ["Al", 0.8533, 0.0942, 0.6548], ["Al", 0.5261, 0.996, 0.9164], ["O", 0.1014, 0.1427, 0.8788], ["O", 0.9782, 0.1344, 0.6757], ["O", 0.0531, 0.778, 0.8735], ["O", 0.0298, 0.9792, 0.8306], ["O", 0.1422, 0.0291, 0.5744], ["Al", 0.4844, 0.2835, 0.7848], ["O", 0.4895, 0.5947, 0.7373], ["Al", 0.3071, 0.0782, 0.9047], ["O", 0.6132, 0.4352, 0.8105], ["O", 0.9783, 0.9322, 0.5232], ["O", 0.9041, 0.2281, 0.8828], ["Al", 0.2268, 0.1775, 0.7586]]}, "definitions": "The barrier for holes is the channel's valence edge less the insulator's, and that for electrons is the insulator's conduction edge less the channel's. By our own rule, the glass's valence edge passes over one filled level for every 20 anions, which in oxides usually puts it 0.2 to 0.7 eV under the highest, and with nitrogen can put it further. Its conduction edge passes over up to as many empty levels that are spread over fewer than ten atoms.", "notes_on_the_results": {"caveats": ["The channel has next to no gap in this calculation, and any that the real one has would lower the barrier for electrons."]}, "run_times": ["r²SCAN and HSE06 on the channel's crystal in our DFT code (8 atoms): 296 s on 16 vCPUs (Intel Xeon).", "melt, quench and vibrations of the glass with PET-MAD, 6 runs (125 atoms): 1,840 to 2,189 s each on 4 vCPUs (Intel Xeon).", "r²SCAN relaxation of the glass in our DFT code, 6 runs (125 atoms): 111 to 282 s each on 16 vCPUs (AMD EPYC, Intel Xeon).", "levels of the glass in our DFT code, once with HSE06 and twice with dielectric-dependent PBE0, 6 runs (125 atoms): 141 to 354 s each on 16 vCPUs (AMD EPYC, Intel Xeon).", "melt and quench of the insulator on the channel with PET-MAD, 10 runs (300 atoms): 671 to 3,000 s each on 16 vCPUs (AMD EPYC, Intel Xeon).", "r²SCAN relaxation of the stack in our DFT code, 10 runs (300 atoms): 267 to 737 s each on 16 vCPUs (AMD EPYC, Intel Xeon)."]}